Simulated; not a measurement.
{"property": "binding of a point defect to a dislocation", "host": "Ge", "host_structure": "diamond-cubic", "dislocation": "90° Shockley partial", "burgers_vector": "1/6⟨112⟩, 2.32 Å long", "line": "⟨110⟩", "glide_plane": "{111}", "form": "glide set, with the double-period reconstruction", "defect": "interstitial Ni", "series": ["Interstitials at the 90° Shockley partial (double period) in Ge, by defect", "Interstitial Ni at the dislocations of Ge, by dislocation", "Interstitial Ni at the 90° Shockley partial (double period) in diamond-cubic elements, by host"], "definition": "The defect's energy in the perfect crystal less that at its best place found at the core, each over the same cell without it, so that a positive value means attraction. The defect is defined by the atoms added and removed, and may take any shape. The main value has the Fermi level at the middle of each method's own gap, and on each side the charge that HSE06 makes stable there, among those found. The cores' own bands keep their filling.", "cell": "A periodic cell of 576 atoms, 16.1 Å long along the line, has two straight dislocations of opposite sign, joined by a ribbon of intrinsic stacking fault. Each lies 20 Å from the nearest other, and the cell was strained to cancel its mean stress, except along the line. One dislocation takes the defect.", "method": "Plane-wave PAW DFT in our DFT code, at 0 K, with no vibrations or spin–orbit coupling. Every run has a cutoff of 330 eV (the middle of its fade, and below the program's default for many elements), with our DFT code's larger frozen core for Ge, and Gaussian smearing of 0.01 eV. r²SCAN relaxed the structures, at its own lattice. The values in HSE06 and a dielectric-dependent r²SCAN hybrid (5.6% exact exchange, which is 1/ε∞ in r²SCAN) are single points on those. Each supercell's energy follows our DFT code's search for lower electronic states, magnetic ones included. The reference is a perfect supercell of 576 atoms with the same length along the line. Forces are under 0.02 eV/Å, at the k-point (¼, ¼, ¼). Charged cells have Kumagai and Oba's correction, with r²SCAN's static permittivity (a mean of 17.7), and the two cells are aligned by the potential at the atoms farthest from the cores. A charge counts only where our own test finds its carriers bound to the defect, and not spread through the cell or along a core. A carrier that only a hybrid's own relaxation would trap is missed.", "search": "At the core the learned potential PET-OMat made 96 relaxations, from unlike hollows and other places and from random leaps. At each charge of the main search another learned potential relaxed 76 starts. In 96 more in all, the interstitial had changed places with a near atom. DFT relaxed 15 structures: the lowest of those, and at other charges its own lowest. The perfect crystal was searched likewise, with 7 in DFT.", "known_errors": "This kind of calculation missed its small check against measurements. In Si, r²SCAN binds neutral O 44% and neutral B 90% more strongly than measured, and neutral Au 53% more weakly, though measurements average over sites. A weaker check of sites, mostly against images of nitride alloys, passed with 9 of 10: in eight cases in GaN, AlN and diamond (four from one experiment) r²SCAN puts the solute on the observed side of the core, as its size alone would, and in GaN it picks the dislocation that gathers more Al, but not the one that gathers more Mg. Binding energies in other hosts, and the charge levels, are unchecked. In 15 repeats, a cell with 1.8 times the atoms changed r²SCAN's binding by 0.025 eV (3%) on average, and by up to 0.08 eV (20%) for a charged dopant in GaAs. In 5, a longer line changed it by 0.016 eV (1%) on average. In 29 random cases, two searches from different seeds, one twice as wide and neither with exchanges of atoms, gave main values within 0.05 eV in 25. For a vacancy and an interstitial in SiC they differed by 0.6 and 0.7 eV (19 and 66%). In 6 cases the energy at some charge differed by over 0.1 eV, so the other charges and the levels are less sure. On 67 bindings in 14 semiconductors, r²SCAN in VASP differed by 0.024 eV (2%) on average, and at most by 0.18 eV (43%), for Cu in InP. That leaves out five in which VASP ended in another spin state, and those in which it gave no value. In 58 tests of r²SCAN, PBEsol and RPBE on small cells, these settings gave forces within 0.5% of those at 600 eV with the default cores.", "doubts": ["Some of these results are doubtful; see the notes after them."], "charge": {"at_the_core": 0, "in_the_perfect_crystal": 0}, "binding_energy_eV": {"r²SCAN": 0.67, "HSE06": 0.6, "dielectric-dependent r²SCAN hybrid": 0.68}, "agreement": "All find attraction. They span 0.08 eV, or 12% of their mean size.", "by_charge": {"+2": {"r²SCAN at the core": "leaves holes in a band", "r²SCAN in the perfect crystal": "not calculated"}, "0": {"r²SCAN at the core": "5 Ge at 2.26–2.41 Å, 0.0 μB", "r²SCAN in the perfect crystal": "6 Ge at 2.40–2.41 Å, 0.0 μB", "binding_eV": {"r²SCAN": 0.67, "HSE06": 0.6}}, "−1": {"r²SCAN at the core": "5 Ge at 2.23–2.47 Å, 1.0 μB, but not stable while the clean core is neutral, so the core itself may hold these carriers", "r²SCAN in the perfect crystal": "5 Ge at 2.18–2.42 Å, 1.0 μB, and metastable, as freeing carriers to a band gains 1.29 eV"}, "−2": {"r²SCAN at the core": "5 Ge at 2.22–2.50 Å, 0.0 μB, but not stable while the clean core is neutral, so the core itself may hold these carriers", "r²SCAN in the perfect crystal": "5 Ge at 2.15–2.35 Å, 0.0 μB, and metastable, as freeing carriers to a band gains 1.25 eV"}}, "charge_levels": {"about": "Transitions between the charges that count, in eV above the perfect crystal's valence edge, so with no shallow, hydrogen-like ones. HSE06 has only the charges that r²SCAN makes stable in or near its gap, at the core or in the crystal. The core's are given only within the window in which the clean core stays neutral, as judged by the clean array's bands and by opening a bond to trap two carriers.", "r²SCAN": {"crystal's_gap": 0.34, "in_the_perfect_crystal": "none found", "window": [0.02, 0.24], "at_the_core": "none found", "binding_eV_with_the_Fermi_level_at_the_window's_ends": [0.67, 0.67]}, "HSE06": {"crystal's_gap": 0.77, "in_the_perfect_crystal": "none found", "window": [0.04, 0.61], "at_the_core": "none found", "binding_eV_with_the_Fermi_level_at_the_window's_ends": [0.6, 0.6]}}, "by_place": {"about": "r²SCAN's binding at each unlike place that it relaxed, with the charge 0 there and in the perfect crystal.", "columns": ["x from the core's middle (Å)", "y", "the clean site's volume (% over the crystal's)", "nearest atoms", "binding (eV)"], "rows": [[-0.3, 1.6, 4.2, "5 Ge at 2.26–2.41 Å", 0.67], [0.0, 1.5, 4.2, "5 Ge at 2.31–2.44 Å", 0.6], [3.5, 1.5, 3.5, "6 Ge at 2.31–2.52 Å", 0.6], [1.3, 1.1, 3.7, "5 Ge at 2.28–2.50 Å", 0.53], [-0.7, -0.9, 0.7, "5 Ge at 2.31–2.45 Å", 0.44], [1.2, -1.7, -0.9, "7 Ge at 2.32–2.77 Å", 0.4], [1.3, 2.7, 5.3, "7 Ge at 2.34–2.92 Å", 0.29], [-0.8, 0.4, 2.3, "5 Ge at 2.23–2.45 Å", 0.06]]}, "structures_in_r²SCAN": {"about": "Of the main states. Atoms are given in Å from the guest, with z along the line, and at the core y normal to {111}. The crystal's nearest neighbours are 2.46 Å apart. An interstitial's clean site is the six nearest atoms of the clean cell. A Löwdin charge depends on its basis, and suits only a comparison of the two places.", "clean_core": {"period_ang": 8.03, "in_8.03_ang_of_line": {"rings_of_3_4_5_or_7_atoms": {"5": 4, "7": 8}, "atoms_without_their_four_usual_neighbours": {}}, "shortest_and_longest_bonds_ang": {"Ge–Ge": [2.4, 2.58]}, "least_and_greatest_bond_angle_deg": [94, 134]}, "at_the_core": {"ang_from_the_core's_middle": 1.7, "side": "away from the extra half-plane (stretched)", "clean_site's_Voronoi_volume_percent_over_the_crystal's": 4.2, "electron's_potential_energy_at_the_clean_site_over_the_far_atoms'_eV": -0.06, "nearest_atoms": "5 Ge at 2.26–2.41 Å", "host_atoms_that_moved_over_0.3_bonds": 0, "Lowdin_charge_e": 0.52, "moment_added_to_the_cell_muB": 0.0, "atoms": ["Ni 0.00 0.00 0.00", "Ge -0.96 2.04 -0.11", "Ge -0.34 -1.31 -1.83", "Ge 0.64 1.02 2.04", "Ge -0.19 -2.23 0.81", "Ge 0.36 1.17 -2.07", "Ge 1.28 -1.33 2.52", "Ge -3.33 1.18 -0.10", "Ge -2.52 -2.29 1.71", "Ge -3.74 -1.27 -0.14", "Ge 2.80 1.91 -2.12", "Ge -2.63 -2.14 -2.13", "Ge 2.91 1.99 1.94", "Ge 4.07 1.17 -0.11", "Ge 1.12 -2.30 -3.45", "Ge -0.78 1.90 3.92"]}, "in_the_perfect_crystal": {"nearest_atoms": "6 Ge at 2.40–2.41 Å", "host_atoms_that_moved_over_0.3_bonds": 0, "Lowdin_charge_e": 0.49, "moment_added_to_the_cell_muB": 0.0, "relaxation_volume_from_the_cell's_pressure_ang3": 7.5, "atoms": ["Ni 0.00 0.00 0.00", "Ge -1.20 2.08 0.00", "Ge 0.02 1.26 -2.05", "Ge 1.20 -2.08 0.00", "Ge 0.02 1.26 2.05", "Ge -0.02 -1.26 2.05", "Ge -0.02 -1.26 -2.05", "Ge -3.46 -1.23 0.00", "Ge 3.47 1.23 0.00", "Ge -3.50 1.24 0.00", "Ge -2.34 -2.06 2.02", "Ge -2.34 -2.06 -2.02", "Ge 2.34 2.06 2.02", "Ge 2.34 2.06 -2.02", "Ge 3.51 -1.24 0.00"]}}, "notes_on_the_results": {"doubts": ["Our DFT code warned of gap_may_close in HSE06 and the dielectric-dependent r²SCAN hybrid."]}, "run_times": ["r²SCAN relaxation of the host alone in the dipole's cell, with a search for lower electronic states, in our DFT code (576 atoms): 376 s on 32 vCPUs (AMD EPYC).", "a search of a defect's sites and shapes, with the learned potential PET-OMat, 2 runs (576 atoms): 295 to 327 s each on 16 vCPUs (AMD EPYC, Intel Xeon).", "r²SCAN relaxation of the defect in the dipole's cell, with a search for lower electronic states, in our DFT code, 15 runs (577 atoms): 40 to 63 s each on one H100.", "relaxations with a learned potential, and not DFT, 11 runs (577 atoms): 4 to 20 s each on one shared H100.", "r²SCAN relaxation of the host after the guest has left, in the dipole's cell, with a search for lower electronic states, in our DFT code, 2 runs (576 atoms): 31 to 32 s each on one H100.", "HSE06 single point of the defect in the dipole's cell, with a search for lower electronic states, in our DFT code, 2 runs (577 atoms): 68 to 70 s each on one H100.", "HSE06 single point of the host alone in the dipole's cell, with a search for lower electronic states, in our DFT code (576 atoms): 48 s on one H200.", "r²SCAN relaxation of carriers that the clean core traps, in the dipole's cell, with a search for lower electronic states, in our DFT code, 2 runs (576 atoms): 417 to 443 s each on 32 vCPUs (AMD EPYC).", "dielectric-dependent r²SCAN hybrid single point of the defect in the dipole's cell, with a search for lower electronic states, in our DFT code (577 atoms): 76 s on one H100.", "dielectric-dependent r²SCAN hybrid single point of the host alone in the dipole's cell, with a search for lower electronic states, in our DFT code (576 atoms): 61 s on one H200.", "r²SCAN relaxation of the host alone in the perfect supercell, with a search for lower electronic states, in our DFT code (576 atoms): 359 s on 32 vCPUs (AMD EPYC).", "r²SCAN relaxation of the defect in the perfect supercell, with a search for lower electronic states, in our DFT code, 7 runs (577 atoms): 38 to 73 s each on one H100.", "HSE06 single point of the defect in the perfect supercell, with a search for lower electronic states, in our DFT code (577 atoms): 68 s on one H100.", "HSE06 single point of the host alone in the perfect supercell, with a search for lower electronic states, in our DFT code (576 atoms): 46 s on one H200.", "dielectric-dependent r²SCAN hybrid single point of the defect in the perfect supercell, with a search for lower electronic states, in our DFT code (577 atoms): 77 s on one H100.", "dielectric-dependent r²SCAN hybrid single point of the host alone in the perfect supercell, with a search for lower electronic states, in our DFT code (576 atoms): 62 s on one H200."]}